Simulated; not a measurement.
{"formula": "ZrOsGe", "space_group": "P-62m", "property": "surface energy and work function", "of": {"face": "(1 1 -2 1)", "terminations": ["2 Ge, with 2 Zr at 0.21 Å beneath it as cut", "OsGe, with Zr at 0.44 Å beneath it as cut"]}, "method": {"name": "r²SCAN on a slab", "program": "dft", "known_error": "In our r²SCAN tests, work functions were 0.2 eV too low on average and up to 0.7 (37 faces of 16 crystals), and five elements' mean surface energies within 21% of measurement; compounds' are untested."}, "notes": ["The surface stress is rough: in our test on one face of a metal, it went from 0.8 to 1.9 N/m with the mesh and the thickness.", "The cut breaks 15.2 Zr–Os (2.97 to 3.10 Å), 11.8 Zr–Ge (2.78 to 2.80 Å), 8.4 Os–Ge (2.52 to 2.59 Å), 6.7 Zr–Zr (3.50 Å) and 3.4 Os–Os (2.85 Å) bonds per nm², for the two new faces together.", "The slab's two sides differ, so its energy and stress are their means, and any pair of numbers is in the order of the terminations.", "The slab is bare and stoichiometric. A learned potential (PET-OMat) chose its cut and starting positions, from which r²SCAN relaxed it, with its middle held. A reconstruction may have been missed, and no other thickness was tried.", "The values leave out spin–orbit coupling.", "The remaining notes are on the crystal's structure and ground state.", "A real form can lie above another if it is made at high pressure or temperature. DFT can also misrank two forms, as r²SCAN puts rutile above anatase, and hcp Co above bcc."], "values": {"mean_surface_energy_J_per_m2": 1.83, "work_function_eV": [4.2, 4.55], "mean_tensile_surface_stress_averaged_over_directions_N_per_m": 1.6, "outer_atoms_move_out_from_slab_middle_A": [{"Ge": -0.01}, {"Ge": 0.1, "Os": -0.4}]}, "structure": {"cell": {"a": 6.729, "c": 3.814}, "sites": [["Zr", "3f", 0.4162, 0, 0], ["Os", "3g", 0.7553, 0, 0.5], ["Ge", "1a", 0, 0, 0], ["Ge", "2d", "1/3", "2/3", 0.5]], "relaxed_in": "r²SCAN", "starting_structure": "a calculated one from the Materials Project", "slab": {"atoms": 45, "thickness_A": 12.6, "surface_cell": {"a": 7.73, "b": 7.73, "gamma": 97.8}}}, "ground_state": {"method": "r²SCAN", "program": "dft", "energy_above_hull_meV_per_atom": 21, "magnetic_order": "none"}, "notes_on_the_results": {"notes": ["The remaining notes are on the crystal's structure and ground state.", "The crystal lies 21 meV per atom above another structure of this formula, one built by analogy with a form of ZrRuGe, in space group Ima2."]}, "run_times": {"this_property": ["The learned potential PET-OMat, first guess at the structure, which DFT may not use (9 atoms): 10 s on 4 vCPUs (AMD EPYC).", "The learned potential PET-OMat, screening and relaxations of candidate slabs, 3 runs (at most 112 atoms): from 37 s (1 face) to 4.2 min (11 faces) on 16 vCPUs (AMD EPYC), summing to 6.5 min.", "r²SCAN relaxation in a fixed cell, 3 runs (cell with vacuum): from 36 s (27 atoms, 36 k-points, 6 steps) to 67 s (27 atoms, 60 k-points, 6 steps) on 16 vCPUs, summing to 2.7 min.", "r²SCAN single point, 4 runs: from 35 s (9 atoms, 1,377 k-points) to 4.3 min (45 atoms, 49 k-points, cell with vacuum) on 4 vCPUs (Intel Xeon), summing to 10 min.", "r²SCAN single point, 2 runs (27 atoms, cell with vacuum): 13 s (81 k-points) and 72 s (135 k-points) on 16 vCPUs.", "Together these used 3.5 vCPU-hours.", "These runs were for 3 cuts of its faces together."]}}